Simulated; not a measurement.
{"reaction": "[TeO(OH)₂(H₂O)₂] + C₂H₂O₄ ⇌ [Te(C₂HO₄)(OH)₃(H₂O)₂]", "what": "Exchange of hydroxide, oxide or water for C₂H₂O₄, to give Te(IV) with 1 × oxalate, at a net charge of 0", "ligand": {"name": "oxalate", "as_a_neutral_molecule": "C₂H₂O₄", "SMILES_without_its_movable_protons,_and_with_its_donors_numbered": "[O-:1]C(=[O:2])C([O-:3])=[O:4]"}, "about": "An equilibrium in water at 25 °C and infinite dilution, of the sort that decides what wet etches, cleans and polishes dissolve and keep in solution. A complex here has one central atom, and is given in its lowest form found, with whatever number of bound waters that has. Ions and ligands are crossed to fill series, so many of these species would really precipitate, polymerise or react further, or form too slowly to be seen, and none of that is considered.", "series": ["Exchange of hydroxide, oxide or water for C₂H₂O₄, to give M(IV) with 1 × oxalate, at a net charge of 0", "Exchange of hydroxide, oxide or water for L, with a charge of 0, to give Te(IV) with 1 × L, at a net charge of 0", "Exchange of hydroxide, oxide or water for C₂H₂O₄, to give Te(IV) with n × oxalate, at a net charge of 0", "Exchange of hydroxide, oxide or water for C₂H₂O₄, to give Te(IV) with 1 × oxalate, at a net charge of q"], "method": {"solvent": "There are two models of the water, both inside a continuum. The fuller one gives each solute 12 explicit outer waters, beyond any that are bound to its centre. The other has no outer waters. The continuum has no hydrogen bonds, and hydrates small or highly charged ions too weakly, so without outer waters a reaction that neutralises charge is often too favourable by many powers of ten.", "structures": "The learned potential OrbMol-v2, with a cheap continuum and corrections from DFT, searched the number of bound waters, the donors, the protons' places, the shape and the conformation. The lowest forms were then relaxed in B3LYP-D4 by PySCF, in C-PCM water with SMD's radii, with def2-SVP on H to F, def2-TZVP on heavier atoms (less the main groups' f functions), and diffuse functions on N, chalcogens and halogens. They were ranked by their free energy in ωB97M-V, the main method, less 8 kJ/mol for each bound water, which is our estimate of its gain from outer waters. The lowest was given outer waters, as were any close second and any likely form with one or two more bound waters, which may last only among outer ones. The lowest of those was then taken, by that method and the potential's vibrations, or by DFT's own where those were in doubt. It's used in every method. The model with no outer waters uses the form from which that cluster was begun, which needn't be its own lowest. Except under its clusters, a species is described below as it is with no outer waters.", "outer_waters": "The learned potential searched about 250 arrangements of the outer waters on that form, and B3LYP-D4 relaxed the whole of the likeliest cluster in which the solute keeps its protons and ligands. Its vibrations are from one-sided differences of DFT's forces, less the potential's estimate of their anharmonic error. A solute X has the chemical potential of X(H₂O)₁₂, less that of (H₂O)₁₂ at a twelfth of the liquid's concentration. One minimum so stands for the liquid's many arrangements. Bound waters may come off as it relaxes, which leaves more than 12 outer ones, and those further ones are subtracted at water's own chemical potential. The solute's conformation isn't searched again among the waters, so it may keep an inner hydrogen bond that they would really open. A free ligand, or an ion with only water's ligands, usually has the mean of two or three independent searches. Any CCSD(T) value with outer waters is ωB97M-V's, plus what CCSD(T) changes in the reaction without them, in which each proton is for this counted as H₃O⁺ less H₂O. There is none if a species has another form among the waters.", "free_energies": "All methods share the terms for nuclear motion: a rigid rotor with B3LYP-D4's unscaled harmonic vibrations, from differences of its forces, with Grimme's free-rotor entropy for modes under about 100 cm⁻¹. Small imaginary wavenumbers, which waters' nearly free turns often give, count as real. The terms include the spin's multiplicity and the symmetry number, which for a complex and its clusters is that of its donors on the nearest ideal polyhedron, halved if it's chiral and its ligand isn't. A linear complex has the whole molecule's, if that is larger. Other forms, conformers and orbital degeneracy aren't counted. Solutes are at 1 mol/L, and water is the pure liquid.", "energies": "Final energies are single points by PySCF, in the def2-TZVPD basis with density fitting, in SMD's continuum of water at 25 °C, with SMD18's radii for Br and I and at least 2 Å for each metal. Elements past Kr have def2's scalar-relativistic core potentials, and there is no other relativity, no spin–orbit coupling and no counterpoise correction. The second continuum is C-PCM, with 1.2 times the van der Waals radii (1.32 Å for H, and at least 2.4 Å for metals) and no surface tensions. The values in a vacuum are on the same structures. There most ions with two or more negative charges don't bind their last electrons, which only the basis holds in. CCSD(T) is a composite estimate of its basis limit in a vacuum, with ωB97M-V's solvation energy added: Hartree–Fock in quadruple zeta, MP2's correlation extrapolated from triple and quadruple zeta (both by PySCF), and Psi4's DLPNO-CCSD(T) less its local MP2 in triple zeta, with its normal cut-offs, but for a tight one on pairs and looser ones on triples. The bases are jun-cc-pV(n+d)Z for H, B to F and Al to Cl, cc-pwCVnZ for the d block, and aug-cc-pwCVnZ less its highest diffuse shell for the heavier p block, with core potentials from Cu on. The d block's outer cores and the heavier p block's d shells are correlated, and other cores are frozen. On 14 small reactions of ours, the local approximation was 0.014 eV (0.6% of their mean size) from canonical CCSD(T) on average, and at most 0.04 eV (3%), and bound every complex a little too weakly.", "water": "With outer waters, a water molecule's chemical potential is the step from (H₂O)₁₂ to (H₂O)₁₃, by the means of about 16 searches of each. Without them, it's that of one molecule in the continuum, at 55.34 mol/L.", "properties": "Charges, spins and Wiberg's bond orders are of ωB97M-V's orbitals in SMD, in intrinsic atomic orbitals that are built on the free atoms' Hartree–Fock orbitals. The frontier levels are that calculation's too, where the lowest empty one is often a diffuse state, and the dipole is about the centre of mass.", "tests": "Of 464 species that were searched again with twice the starts, 13 came out over 14 kJ/mol lower with outer waters, which is 2.5 powers of ten in a constant, and 13 as much higher. The largest fall was 25 kJ/mol. Of 925 searches of outer waters on ions that had several, 1 ended over 25 kJ/mol above their middle one, or the lower of two. Such a stray is left out, but wouldn't be noticed in a complex with a ligand, which nearly always has only one. In 189 reactions with no outer waters, ωB97M-V/def2-QZVPPD was 2.9 kJ/mol from the main method on average (4.2% of their free energies' mean size). In 189 reactions with no outer waters, ωB97M-V by Psi4 was 0.9 kJ/mol from the main method on average (1.3% of their free energies' mean size).", "runs": "The runs below include those on rival forms, whose warnings needn't apply to the forms that are used."}, "results": [{"model": "with 12 outer waters", "equation": "[TeO(OH)₂(H₂O)₂] + C₂H₂O₄ ⇌ [Te(C₂HO₄)(OH)₃(H₂O)₂]", "known_error": "We found too few measured constants of this sort to check it. As a rough guide, this is the check of our binding constants. Against 553 binding constants that were measured, or follow from measured constants, ωB97M-V's values with 12 outer waters were 2.5 powers of ten off on average (50% of their mean size), with a mean error of +1.8.", "scatter": "Independent searches of one solute's outer waters scatter by about 6 kJ/mol, which here is a standard deviation of about 1.4 in the value.", "log₁₀ K of exchange": {"ωB97M-V": 1.8, "PBE0-D3(BJ)": 0.8, "r²SCAN-D4": 0.4}, "agreement": "The 3 methods agree in sign, and span 1.4, or 78% of ωB97M-V's value. They share the structures and the model of the water, whose errors aren't in that spread."}, {"model": "with no outer waters", "equation": "[TeO(OH)₂(H₂O)] + C₂H₂O₄ ⇌ [Te(C₂HO₄)(OH)₃] + H₂O", "known_error": "We found too few measured constants of this sort to check it. As a rough guide, this is the check of our binding constants. Against 553 binding constants that were measured, or follow from measured constants, ωB97M-V's values with no outer waters were 9.3 powers of ten off on average (185% of their mean size), with a mean error of +9.3.", "log₁₀ K of exchange": {"ωB97M-V": 5.3, "PBE0-D3(BJ)": 5.7, "r²SCAN-D4": 5.8, "LC-ωPBE-D3(BJ)": 5.5, "CCSD(T)": 3.9}, "agreement": "The 5 methods agree in sign, and span 1.9, or 36% of ωB97M-V's value. They share the structures and the model of the water, whose errors aren't in that spread.", "in_another_continuum": {"ωB97M-V in C-PCM": 4.8}}], "free_energy's_parts_kJ_per_mol": {"ωB97M-V energy in a vacuum": -71.9, "ωB97M-V SMD solvation": 15.7, "B3LYP-D4 nuclear motion, with spin and symmetry": 26.1, "total with no outer waters": -30.1, "ωB97M-V change to the model with outer waters": 20.0, "total with 12 outer waters": -10.1}, "species": [{"species": "[TeO(OH)₂(H₂O)]", "spin": "singlet", "coordination_number": 4, "shape": "seesaw", "opposite_each_other": ["H₂O and OH"], "bonds_to_the_centre": [{"donor": "O", "B3LYP-D4_lengths_Å": [1.839], "ωB97M-V_bond_orders": [1.16]}, {"donor": "OH", "B3LYP-D4_lengths_Å": [1.991, 2.003], "ωB97M-V_bond_orders": [0.7, 0.67]}, {"donor": "H₂O", "B3LYP-D4_lengths_Å": [2.674], "ωB97M-V_bond_orders": [0.1]}], "ωB97M-V_charges_e": {"Te": 2.05, "OH, on average": -0.5, "O": -1.12, "H₂O": 0.07}, "most_positive_proton": {"on": "O", "ωB97M-V_charge_e": 0.423, "B3LYP-D4_bond_length_Å": 0.972}, "ωB97M-V_levels_eV": {"highest filled": -10.32, "lowest empty": 0.553}, "ωB97M-V_dipole_D": 5.35, "ωB97M-V_SMD_solvation_energy_kJ_per_mol": -122.1, "CCSD_T1_diagnostic": 0.0185, "B3LYP-D4_zero_point_energy_kJ_per_mol": 134.7, "symmetry_number": 0.5, "searched": {"relaxations by the learned potential": 264, "constitutions ranked by DFT": 13, "forms that DFT began to relax": 9}, "other_forms": [{"form": "[TeO(OH)₂]", "spin": "singlet", "shape": "trigonal pyramidal", "donors": {"OH": 2, "O": 1}, "free_energy_above_it_with_no_outer_waters_kJ_per_mol": {"ωB97M-V": -7.1, "PBE0-D3(BJ)": -7.2, "r²SCAN-D4": -5.8, "LC-ωPBE-D3(BJ)": -8.9}}, {"form": "[Te(OH)₄]", "spin": "singlet", "shape": "seesaw", "donors": {"OH": 4}, "free_energy_above_it_with_no_outer_waters_kJ_per_mol": {"ωB97M-V": 0.7, "PBE0-D3(BJ)": 0.6, "r²SCAN-D4": -2.0, "LC-ωPBE-D3(BJ)": 0.2}}], "forms_compared_with_outer_waters": {"about": "Each is from its own search, and as DFT left it. Their free energies are by ωB97M-V and the learned potential's vibrations, and are unsure by about 10 kJ/mol. ", "forms": [{"form": "[TeO(OH)₂(H₂O)₂]", "spin": "singlet", "shape": "square pyramidal", "free_energy_kJ_per_mol": 0}, {"form": "[Te(OH)₄(H₂O)]", "spin": "singlet", "shape": "square pyramidal", "donors": {"OH": 4, "H₂O": 1}, "free_energy_kJ_per_mol": 9}]}, "its_clusters_with_outer_waters": [{"its_form_in_this_cluster": {"form": "[TeO(OH)₂(H₂O)₂]", "spin": "singlet", "shape": "square pyramidal", "donors": {"OH": 2, "O": 1, "H₂O": 2}}, "hydrogen_bonds_given_to_the_outer_waters": 6, "hydrogen_bonds_taken_from_them": 5, "ωB97M-V_charge_on_them_e": -0.01, "B3LYP-D4_bonds_to_the_centre_Å": {"O": [1.881], "OH": [1.969, 2.017], "H₂O": [2.571, 2.774]}, "ωB97M-V_chemical_potential_less_that_with_no_outer_waters_kJ_per_mol": 10.4}, {"hydrogen_bonds_given_to_the_outer_waters": 4, "hydrogen_bonds_taken_from_them": 4, "ωB97M-V_charge_on_them_e": 0.01, "B3LYP-D4_bonds_to_the_centre_Å": {"O": [1.868], "OH": [1.957, 2.001], "H₂O": [2.515]}, "ωB97M-V_chemical_potential_less_that_with_no_outer_waters_kJ_per_mol": -7.3}]}, {"species": "C₂H₂O₄", "spin": "singlet", "the_ligands'_movable_protons_are_on": {"carboxyl O": 2}, "most_positive_proton": {"on": "O", "ωB97M-V_charge_e": 0.444, "B3LYP-D4_bond_length_Å": 0.978}, "ωB97M-V_most_negative_donor's_charge_e": -0.55, "ωB97M-V_levels_eV": {"highest filled": -10.83, "lowest empty": 0.26}, "ωB97M-V_dipole_D": 4.28, "ωB97M-V_SMD_solvation_energy_kJ_per_mol": -45.9, "CCSD_T1_diagnostic": 0.0162, "B3LYP-D4_zero_point_energy_kJ_per_mol": 126.8, "symmetry_number": 1, "searched": {"relaxations by the learned potential": 176, "constitutions ranked by DFT": 1, "forms that DFT began to relax": 4}, "its_clusters_with_outer_waters": [{"hydrogen_bonds_given_to_the_outer_waters": 2, "hydrogen_bonds_taken_from_them": 3, "ωB97M-V_charge_on_them_e": 0.19, "ωB97M-V_chemical_potential_less_that_with_no_outer_waters_kJ_per_mol": -1.9}, {"hydrogen_bonds_given_to_the_outer_waters": 2, "hydrogen_bonds_taken_from_them": 2, "ωB97M-V_charge_on_them_e": 0.16, "ωB97M-V_chemical_potential_less_that_with_no_outer_waters_kJ_per_mol": -6.9}, {"hydrogen_bonds_given_to_the_outer_waters": 2, "hydrogen_bonds_taken_from_them": 4, "ωB97M-V_charge_on_them_e": 0.23, "ωB97M-V_chemical_potential_less_that_with_no_outer_waters_kJ_per_mol": -8.8}]}, {"species": "[Te(C₂HO₄)(OH)₃]", "spin": "singlet", "coordination_number": 4, "shape": "seesaw", "opposite_each_other": ["OH and carboxyl O of C₂HO₄"], "bonds_to_the_centre": [{"donor": "carboxyl O of C₂HO₄", "B3LYP-D4_lengths_Å": [2.37], "ωB97M-V_bond_orders": [0.25]}, {"donor": "OH", "B3LYP-D4_lengths_Å": [1.943, 1.961, 1.976], "ωB97M-V_bond_orders": [0.81, 0.77, 0.73]}], "ωB97M-V_charges_e": {"Te": 2.14, "C₂HO₄": -0.72, "OH, on average": -0.47}, "the_ligands'_movable_protons_are_on": {"carboxyl O": 1}, "most_positive_proton": {"on": "O", "ωB97M-V_charge_e": 0.435, "B3LYP-D4_bond_length_Å": 0.981}, "ωB97M-V_levels_eV": {"highest filled": -10.423, "lowest empty": 0.22}, "ωB97M-V_dipole_D": 8.64, "ωB97M-V_SMD_solvation_energy_kJ_per_mol": -121.5, "CCSD_T1_diagnostic": 0.0171, "B3LYP-D4_zero_point_energy_kJ_per_mol": 203.2, "symmetry_number": 1, "searched": {"relaxations by the learned potential": 220, "constitutions ranked by DFT": 32, "forms that DFT began to relax": 9}, "other_forms": [{"form": "[Te(C₂O₄)(OH)₂(H₂O)]", "spin": "singlet", "shape": "square pyramidal", "donors": {"carboxyl O of C₂O₄": 2, "H₂O": 1, "OH": 2}, "free_energy_above_it_with_no_outer_waters_kJ_per_mol": {"ωB97M-V": 8.5, "PBE0-D3(BJ)": 8.2, "r²SCAN-D4": 5.9, "LC-ωPBE-D3(BJ)": 9.5}}, {"form": "[Te(C₂O₄)(OH)₂]", "spin": "singlet", "shape": "seesaw", "donors": {"carboxyl O of C₂O₄": 2, "OH": 2}, "free_energy_above_it_with_no_outer_waters_kJ_per_mol": {"ωB97M-V": 2.9, "PBE0-D3(BJ)": 3.8, "r²SCAN-D4": 4.2, "LC-ωPBE-D3(BJ)": 1.3}}], "B3LYP-D4_atoms_Å": "Te 0.000 0.000 0.000; O -0.873 -0.656 3.388; C -0.526 0.524 3.199; O -0.164 1.060 2.114; C -0.539 1.460 4.443; O -0.925 0.858 5.556; O -0.230 2.629 4.404; O -0.647 -1.597 0.898; O -0.190 -0.939 -1.729; O -1.723 0.924 -0.149; H -1.125 -0.081 5.353; H -0.775 -1.404 1.872; H -0.985 -1.503 -1.772; H -2.162 0.683 -0.987", "forms_compared_with_outer_waters": {"about": "Each is from its own search, and as DFT left it. Their free energies are by ωB97M-V and the learned potential's vibrations, and are unsure by about 10 kJ/mol. ", "forms": [{"form": "[Te(C₂HO₄)(OH)₃(H₂O)₂]", "spin": "singlet", "shape": "octahedral", "donors": {"carboxyl O of C₂HO₄": 1, "OH": 3, "H₂O": 2}, "the_ligands'_movable_protons_are_on": {"carboxyl O": 1}, "free_energy_kJ_per_mol": 0}, {"form": "[Te(C₂O₄)(OH)₂(H₂O)₂]", "spin": "singlet", "shape": "octahedral", "donors": {"carboxyl O of C₂O₄": 2, "H₂O": 2, "OH": 2}, "free_energy_kJ_per_mol": 16}]}, "its_clusters_with_outer_waters": [{"its_form_in_this_cluster": {"form": "[Te(C₂HO₄)(OH)₃(H₂O)₂]", "spin": "singlet", "shape": "octahedral", "donors": {"carboxyl O of C₂HO₄": 1, "OH": 3, "H₂O": 2}, "the_ligands'_movable_protons_are_on": {"carboxyl O": 1}}, "hydrogen_bonds_given_to_the_outer_waters": 5, "hydrogen_bonds_taken_from_them": 4, "ωB97M-V_charge_on_them_e": 0.15, "B3LYP-D4_bonds_to_the_centre_Å": {"carboxyl O of C₂HO₄": [2.599], "OH": [1.956, 1.96, 1.994], "H₂O": [2.642, 2.694]}, "ωB97M-V_chemical_potential_less_that_with_no_outer_waters_kJ_per_mol": 6.7}], "the_first_cluster's_B3LYP-D4_atoms_Å": "Te 0.000 0.000 0.000; O -0.129 -1.067 3.450; C -0.171 0.179 3.368; O -0.544 0.870 2.388; C 0.323 0.955 4.621; O 0.739 0.181 5.605; O 0.338 2.167 4.691; O -0.469 -1.766 0.798; O 0.204 -0.824 -1.762; O -1.898 0.451 -0.192; H 0.636 -0.754 5.321; H -0.398 -1.686 1.785; H -0.644 -1.262 -2.113; H -2.208 0.568 -1.133; O -2.000 -1.881 -2.716; H -2.474 -1.027 -2.808; H -2.363 -2.299 -1.897; O 2.510 -0.932 0.295; H 2.452 -1.878 0.499; H 2.717 -0.490 1.162; O -2.858 0.759 -2.702; H -2.230 1.398 -3.128; H -3.738 1.160 -2.755; O 1.073 0.530 -3.993; H 0.828 0.018 -3.184; H 0.982 -0.097 -4.726; O -0.879 2.356 -3.602; H -0.168 1.737 -3.916; H -0.944 3.062 -4.262; O -0.007 3.379 1.372; H -0.294 2.587 1.880; H -0.512 4.124 1.728; O 2.714 3.044 1.913; H 1.770 3.258 1.743; H 2.983 3.616 2.671; O 0.458 2.325 -1.168; H 0.178 2.896 -0.420; H -0.119 2.525 -1.938; O 3.555 4.582 4.054; H 3.303 5.513 3.961; H 3.080 4.268 4.863; O 2.880 0.431 2.612; H 2.826 1.397 2.378; H 3.745 0.322 3.031; O 2.242 3.523 6.226; H 1.501 3.040 5.801; H 1.819 4.165 6.818; O -2.665 -3.004 -0.292; H -1.919 -2.558 0.177; H -3.467 -2.638 0.109"}], "run_times": ["a search by a learned potential (OrbMol-v2, with a cheap continuum), with single points by B3LYP-D4 in C-PCM water in PySCF, 3 runs (3 to 9 atoms): 18 to 69 s each on 8 vCPUs (AMD EPYC).", "relaxation of the likeliest forms by B3LYP-D4 in C-PCM water, in PySCF, 3 runs (3 to 9 atoms): 17 to 169 s each on 4 vCPUs (AMD EPYC).", "a search by a learned potential (OrbMol-v2, with a cheap continuum), with single points and forces by B3LYP-D4 in C-PCM water in PySCF (15 atoms): 147 s on 8 vCPUs (AMD EPYC).", "relaxation of the likeliest forms by B3LYP-D4 in C-PCM water, in PySCF, 2 runs (15 to 17 atoms): 243 to 459 s each on 8 vCPUs (AMD EPYC).", "vibrations by B3LYP-D4 in C-PCM water, in PySCF, 6 runs (3 to 11 atoms): 5 to 354 s each on 4 vCPUs (AMD EPYC, Intel Xeon).", "def2-TZVPD single points in PySCF, in four functionals in SMD water, and in ωB97M-V also in C-PCM and a vacuum, 16 runs (3 to 17 atoms): 11 to 558 s each on 4 vCPUs (AMD EPYC, Intel Xeon).", "a search for forms with more bound waters by a learned potential (OrbMol-v2, with a cheap continuum), with single points by B3LYP-D4 in C-PCM water in PySCF, 2 runs (15 to 20 atoms): 74 to 96 s each on 8 vCPUs (AMD EPYC, Intel Xeon).", "a search of outer waters by a learned potential (OrbMol-v2, with a cheap continuum), 12 runs (44 to 53 atoms): 521 to 1,145 s each on 32 vCPUs (AMD EPYC, Intel Xeon).", "relaxation with outer waters by B3LYP-D4 in C-PCM water, in PySCF, 12 runs (44 to 53 atoms): 292 to 1,184 s each on 16 vCPUs (AMD EPYC, Intel Xeon).", "def2-TZVPD single points in PySCF, in three functionals in SMD water, 11 runs (44 to 50 atoms): 617 to 1,361 s each on 16 vCPUs (AMD EPYC, Intel Xeon).", "vibrations with outer waters by B3LYP-D4 in C-PCM water, in PySCF, 9 runs (44 to 50 atoms): 1,171 to 1,906 s each on 32 vCPUs (AMD EPYC).", "a search by a learned potential (OrbMol-v2, with a cheap continuum), with single points and forces by B3LYP-D4 in C-PCM water in PySCF (20 atoms): 463 s on 16 vCPUs (AMD EPYC).", "vibrations by B3LYP-D4 in C-PCM water, in PySCF, 2 runs (14 atoms): 178 to 257 s each on 16 vCPUs (AMD EPYC).", "def2-TZVPD single points in PySCF, in three functionals in SMD water (53 atoms): 735 s on 32 vCPUs (AMD EPYC)."]}